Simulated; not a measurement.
{"formula": "Ti0.75Zr0.25Si2", "space_group": "Cmcm", "property": "random alloy", "of": {"alloy": "Ti1-xZrxSi2", "x": 0.25}, "method": {"name": "r²SCAN on a special quasirandom cell of 60 atoms, at 0 K and without the entropy of mixing", "program": "The DFT code, and icet 4.0 for the arrangement", "known_error": "We have no test on such alloys, and in our tests on eight alloys of two metals, the mixing energy missed the measured or fitted one by 17 meV per atom on average, and by 48 in Cu–Au."}, "notes": ["Neither end member was found to have moments, and the cell was calculated without spin.", "The distances are means over each shared site's 10 nearest atoms.", "The formation energy is relative to ω-Ti (lower in r²SCAN than its usual form), ω-Zr (lower in r²SCAN than its usual form) and diamond Si.", "Our list of phases has no other structure of this formula, so none was compared."], "values": {"mixing_energy_meV_per_atom": 22.7, "interaction_parameter_eV_per_shared_site": 0.363, "formation_energy_eV_per_atom": -0.552, "density_g_per_cm3": 4.28, "volume_Å3_per_atom": 14.87, "volume_above_vegards_law_percent": 0.6, "mean_nearest_neighbour_distances_Å": {"Ti–Si": 2.69, "Zr–Si": 2.74}}, "structure": {"cell": {"a": 3.573, "b": 13.899, "c": 3.593}, "sites": [[{"Ti": 0.75, "Zr": 0.25}, "4c", 0, 0.1042, 0.25], ["Si", "4c", 0, 0.4434, 0.25], ["Si", "4c", 0, 0.7501, 0.25]], "relaxed_in": "r²SCAN", "starting_structure": "one between the relaxed TiSi2 and ZrSi2, both begun in the structure of TiSi2, which is a calculated one from the Materials Project"}, "ground_state": {"method": "r²SCAN", "program": "dft", "energy_above_hull_meV_per_atom": 23}, "notes_on_the_results": {"notes": ["The mixing energy takes the end members on the cell's own k-points, and would be 22.6 meV per atom with them on their usual meshes. In our tests on small cells of metals, the k-points left errors of up to 4 meV per atom in the mixing energy.", "The structure is the supercell's average, in TiSi2's symmetry, and the atoms lie up to 0.14 Å from its sites. A learned potential took the relaxation's first steps, and DFT finished it.", "The TiSi₂ on the hull lies 23 meV per atom below its usual form, which is in space group Fddd (COD 1532210)."]}, "run_times": {"this_property": ["r²SCAN single point, 10 runs (6 atoms): from 5 s (320 k-points, light settings) to 11 s (896 k-points) on 4 vCPUs, summing to 81 s.", "r²SCAN single point, 3 runs: from 9 s (6 atoms, 1,200 k-points) to 2.2 min (60 atoms, 120 k-points) on 16 vCPUs (AMD EPYC), summing to 2.6 min.", "r²SCAN relaxation, 2 runs (6 atoms): 12 s (540 k-points, 6 steps) and 12 s (384 k-points, 5 steps) on 4 vCPUs.", "r²SCAN relaxation, 2 runs (4 steps): 5 s (6 atoms, 896 k-points) and 2.0 min (60 atoms, 4×4×4 k-mesh) on 16 vCPUs (AMD EPYC).", "r²SCAN single point with band energies, 2 runs (6 atoms): 5 s (540 k-points, bands at 400 k-points) and 5 s (448 k-points, bands at 351 k-points) on 16 vCPUs (AMD EPYC).", "The learned potential PET-MAD, first guess at the structure, which DFT may not use (6 atoms): 11 s on 4 vCPUs (AMD EPYC).", "The learned potential PET-MAD, relaxations of the shaken end members, with the choice of their supercell (60 atoms): 35 s on 4 vCPUs (AMD EPYC).", "icet and the learned potential PET-MAD, search for a special quasirandom structure, and its relaxation to start DFT from (60 atoms): 34 s on 4 vCPUs (AMD EPYC).", "Together these used 90 vCPU-minutes.", "Its runs, timed or not, include those on its pure end members."]}}